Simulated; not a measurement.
{"formula": "Zr2Fe3Co", "space_group": "R-3m", "property": "Bader charges", "method": {"name": "r²SCAN, with Bader's analysis of the density", "program": "our DFT code", "known_error": "In our tests on over 100 crystals, our DFT code's and VASP's mean charges of an element differed by 0.01 e in the median, and by about 0.3 e at most, in perchlorates, where our DFT code's match a calculation with all the electrons."}, "notes": ["A Bader charge is not an oxidation state: in a salt it's usually smaller, and in an alloy it also counts how the atoms share the space.", "Our own script averages the atoms' charges, and gives any maximum of the density on a bond between two like atoms of a non-metal or metalloid to those atoms.", "Electrons between the atoms, as in an electride, count as an atom's unless the density has a maximum there.", "The remaining notes are on the crystal's structure and ground state.", "r²SCAN puts the magnetic metals Cr, Fe and Co too low in energy beside many of their compounds, so one that has been made can seem unstable, most of all where that element is among its competing phases.", "r²SCAN can give a metal moments that are too large, or that the real one lacks, and can choose the wrong order."], "structure": {"cell": {"a": 5.02, "c": 12.193}, "sites": [["Zr", "6c", 0, 0, 0.3747], ["Fe", "9d", 0.5, 0, 0.5], ["Co", "3a", 0, 0, 0]], "relaxed_in": "r²SCAN", "starting_structure": "a calculated one from the Alexandria database"}, "values": {"mean_charges_e": {"Zr": 1.34, "Fe": -0.59, "Co": -0.89}, "mean_basin_volumes_Å3": {"Zr": 14.4, "Fe": 14.8, "Co": 15.4}}, "ground_state": {"method": "r²SCAN", "program": "our DFT code", "energy_above_hull_meV_per_atom": 24, "magnetic_order": "ferrimagnetic"}, "run_times": {"this_property": ["Our DFT code, r²SCAN single point with Bader charges (6 atoms, 1,024 k-points, spin-polarised): 49 s on 4 vCPUs (AMD EPYC)."]}}